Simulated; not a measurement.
{"formula": "Ca(BH4)2", "space_group": "P4_2/m", "property": "band gap under pressure", "method": {"name": "r²SCAN, from cells of slightly less and more volume with the shape and atoms relaxed, at 0 K", "program": "dft", "known_error": "In our tests of r²SCAN on nine mostly stiff crystals without moments, the gap's dE/d ln V was on average 1.0 eV from the measured one and its dE/dP 7 meV per GPa, though a soft crystal's error per GPa can be many times that."}, "notes": ["The remaining notes are on the crystal's structure and ground state.", "The gap in r²SCAN is typically 20 to 30% too narrow, by our tests."], "caution": "Some of these results are doubtful; see the notes after them.", "structure": {"cell": {"a": 6.685, "c": 4.373}, "sites": [["Ca", "2c", 0, 0.5, 0], ["B", "4j", 0.2792, 0.1844, 0], ["H", "4j", 0.0981, 0.1734, 0], ["H", "4j", 0.3336, 0.0111, 0], ["H", "8k", 0.2733, 0.6599, 0.2742]], "relaxed_in": "r²SCAN", "starting_structure": "a calculated one from the Materials Project"}, "values": {"gap_slope_with_pressure_meV_per_GPa": null, "gap_slope_with_log_volume_eV": null, "least_direct_gap_slope_with_log_volume_eV": -0.07, "hydrostatic_bulk_modulus_GPa": 19.1}, "ground_state": {"method": "r²SCAN", "program": "dft", "energy_above_hull_meV_per_atom": 9, "band_gap_eV": 5.69, "magnetic_order": "none"}, "notes_on_the_results": {"notes": ["With 2% less and more volume (steps of 0.02 in ln V), and the shape and atoms relaxed, the pressure changes by +0.42 and −0.35 GPa, which is a bulk modulus of 19.1 GPa. Each 1% of volume changes a by 0.42% and c by 0.16%.", "The r²SCAN gap changes by +8 meV when squeezed and by −30 meV when stretched. Those make no single slope, as the bottom of the conduction bands moves to another k-point when squeezed. The squeezed side alone gives a dE/d ln V of −0.38 eV and the stretched side −1.48, and neither counts as a result.", "The least direct gap changes by +3 meV when squeezed and by +1 meV when stretched, so its dE/d ln V is −0.07 eV and its dE/dP is 3.6 meV per GPa. The two sides differ, so that slope is rough.", "A slope of under 1 eV in the volume is within the method's error, so even its sign is unsure.", "The remaining notes are on the crystal's structure and ground state.", "The crystal's relaxation began in space group P-4 with 22 atoms in the primitive cell, and ended within 0.03 Å of the higher symmetry of space group P4_2/m.", "The crystal lies 9 meV per atom above another structure of this formula, one from the Materials Project in space group Fddd."]}, "run_times": {"this_property": ["r²SCAN relaxation in a fixed cell, 7 runs (22 atoms, 192 k-points): from 7 s (1 step) to 10 s (3 steps) on 16 vCPUs (AMD EPYC), summing to 61 s.", "r²SCAN single point with band energies, 3 runs (22 atoms, 48 k-points, bands at 38 k-points): 10 to 12 s each on 4 vCPUs (AMD EPYC), summing to 33 s.", "Together these used 18 vCPU-minutes."]}}